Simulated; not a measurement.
{"reaction": "As(NMe2) → As + NMe2", "what": "Loss of NMe2 from (dimethylamido)arsenic as a radical, in the gas", "ligands": {"NMe2": "dimethylamido"}, "about": "Each species is calculated as one uncharged molecule in vacuum, in its lowest form found, whatever its form in a real solid, liquid or vapour. Molecules are chosen to fill series, and some have never been made.", "series": ["Loss of NMe2 from M(NMe2) as a radical, in the gas", "Loss of X from AsX as a radical, in the gas", "Loss of NMe2 from As(NMe2)ₙ as a radical, in the gas"], "method": {"program": "The DFT code, in Gaussian basis sets, with all electrons and scalar relativity (X2C).", "structures": "Shapes, conformers and spins were searched with the learned potential OrbMol-v2. The lowest few of each spin were then relaxed in PBE0-D3(BJ), which also gave the harmonic vibrations. That used x2c-TZVPPall on C and H, and the energies' basis on other atoms.", "energies": "Single points on those structures, each with a search for lower electronic states, in x2c-TZVPPall (quadruple zeta from K on) with added diffuse functions, and with no counterpoise correction. Open shells are unrestricted, and so is a singlet where that lowers it. Each species has the spin that is lowest in ωB97M-V, which is the main method. ωB97M(2) is a double hybrid.", "CCSD(T)": "On restricted Hartree–Fock orbitals, in x2c-TZVPPall, plus MP2's change on going to x2c-QZVPPall with added diffuse functions. Hf to Hg instead have cc-pwCVTZ-PP and cc-pwCVQZ-PP, with core potentials. The valence is correlated, with any shells just under it, and the rest is frozen. It isn't extrapolated to a complete basis.", "thermal_terms": "An ideal gas at 1 bar, of rigid rotors with PBE0-D3(BJ)'s unscaled harmonic vibrations. The entropy of modes under about 100 cm⁻¹ is damped by Grimme's formula. Only one conformer counts, so entropies and free energies of floppy molecules are rough. All the methods share these terms, and the spin–orbit shift.", "charges_and_bond_orders": "Intrinsic charges and spin populations come from the DFT code's own form of intrinsic atomic orbitals, and bond orders are Wiberg–Mayer indices in similar orbitals.", "spin_orbit_coupling": "Only degenerate radicals' first-order lowering is counted, from their PBE0 orbitals, or for a free atom from the DFT code's built-in PBE atom."}, "check_against_measurements": "This reaction counts as unchecked, as the check had too few cases like it. On 36 measured main-group bond enthalpies (nearly all to H, halogens or alkyls, and none of them to Ga or In), ωB97M-V is off by a mean of 10 kJ/mol (3.1%), and passes the marks that were set beforehand.", "check_of_the_search": "Of 139 random reactions that were searched again, with 2.5 times the effort and other random starts, 0 of 263 species and 2 of 32 saddles came out over 4 kJ/mol lower. The largest fall in a barrier was 41 kJ/mol (13%). The reaction enthalpies moved by a mean of 0.1 kJ/mol (0.04%). That leaves out 1 whose repeat hadn't ended.", "doubts": ["Some of these results are doubtful; see the notes after them."], "products_less_reactants": {"enthalpy_at_298_K_kJ_per_mol": {"ωB97M-V": 214.1, "PBE0-D3(BJ)": 209.9, "r²SCAN-D4": 203.3, "ωB97M(2)": 221.5, "CCSD(T)": 205.6}, "agreement": "The 5 values agree on its sign. They span 18 kJ/mol, or 9% of ωB97M-V's.", "its_parts_kJ_per_mol": {"ωB97M-V electronic energy": 222.3, "spin–orbit shift": 0.0, "PBE0-D3(BJ) zero-point energy": -12.2, "heating to 298 K": 4.0}, "PBE0-D3(BJ)_entropy_at_298_K_J_per_mol_K": 142, "ωB97M-V_Gibbs_energy_at_1_bar_kJ_per_mol": {"298 K": 172, "500 K": 144, "700 K": 116}, "D3(BJ)_dispersion's_part_of_PBE0's_value_kJ_per_mol": 8.0}, "the_broken_bond_in_PBE0-D3(BJ)": {"ligand": "NMe2", "distances_Å": {"As–N": 1.786}, "bond_order": 1.34, "relaxed_force_constant_N_per_m": 413, "ligand's_intrinsic_charge_e": -0.09, "ligand's_Bader_charge_e": -0.38, "electronic_energy_to_part_the_unrelaxed_fragments_kJ_per_mol": 218, "their_relaxation_afterwards_kJ_per_mol": {"the rest": 0, "the ligand": -2}}, "ceilings_on_the_rate": {"method": "A rough ceiling, as no path was searched: the equilibrium constant, times the rate at which the two products would rejoin if every collision of hard spheres 5 Å across did so, and at most kT/h. A barrier to rejoining, a change of spin or the need to line up makes the real rate lower, perhaps by powers of ten. It's the forward rate alone, in the high-pressure limit, so a small molecule at a reactor's pressure can be far slower, and a surface far faster. The rates aren't checked against measurements, and an error of 10 kJ/mol changes one 8-fold at 300 °C. The methods share their entropies, whose error can be tenfold too, and isn't in the spread.", "200 °C": {"log10_of_the_rate_per_s": {"ωB97M-V": -6.4, "PBE0-D3(BJ)": -6.0, "r²SCAN-D4": -5.2, "ωB97M(2)": -7.2, "CCSD(T)": -5.5}, "spread_across_methods_in_powers_of_ten": 2.0, "in_ωB97M-V": {"set_by": "the products' parting", "ΔH_kJ_per_mol": 215, "log10_of_the_prefactor_of_exp(−ΔH/RT)_per_s": 17.3}}, "300 °C": {"log10_of_the_rate_per_s": {"ωB97M-V": -2.4, "PBE0-D3(BJ)": -2.0, "r²SCAN-D4": -1.4, "ωB97M(2)": -3.0, "CCSD(T)": -1.6}, "spread_across_methods_in_powers_of_ten": 1.7, "in_ωB97M-V": {"set_by": "the products' parting", "ΔH_kJ_per_mol": 215, "log10_of_the_prefactor_of_exp(−ΔH/RT)_per_s": 17.2}}, "400 °C": {"log10_of_the_rate_per_s": {"ωB97M-V": 0.5, "PBE0-D3(BJ)": 0.8, "r²SCAN-D4": 1.3, "ωB97M(2)": -0.1, "CCSD(T)": 1.2}, "spread_across_methods_in_powers_of_ten": 1.4, "in_ωB97M-V": {"set_by": "the products' parting", "ΔH_kJ_per_mol": 215, "log10_of_the_prefactor_of_exp(−ΔH/RT)_per_s": 17.2}}}, "species": [{"species": "As(NMe2)", "name": "(dimethylamido)arsenic", "formula": "C2H6AsN", "spin": "singlet", "⟨S²⟩_in_ωB97M-V": 0.537, "spins_tried": ["singlet", "triplet"], "electronic_energies_of_other_low_spins_over_this_one_kJ_per_mol": {"triplet": {"ωB97M-V": 1.2, "PBE0-D3(BJ)": -4.0, "r²SCAN-D4": -4.6, "ωB97M(2)": 3.3}}, "starts_relaxed": {"by the learned potential": 34, "by DFT, until clearly higher": 2}, "in_PBE0-D3(BJ)": {"bonds_to_the_centre": [{"ligand": "NMe2", "count": 1, "distances_Å": {"As–N": 1.786}, "bond_order": 1.34, "relaxed_force_constant_N_per_m": 413, "ligand's_intrinsic_charge_e": -0.09}], "centre's_charge_e": {"intrinsic": 0.09, "Bader": 0.38}, "centre's_intrinsic_spin_population": 0.0, "dipole_moment_D": 2.24, "highest_filled_level_eV": -5.12, "orbital_gap_eV": 2.9, "zero_point_energy_kJ_per_mol": 215.0, "entropy_at_298_K_J_per_mol_K": 312, "strongest_harmonic_infrared_bands_[cm⁻¹,km/mol]": [[1005, 88], [1228, 30], [1481, 29], [3005, 148], [3051, 60]], "atoms_Å": "As 0.000 0.000 0.000; C -0.803 -0.755 -2.625; N 0.256 -0.336 -1.735; C 1.542 -0.216 -2.383; H -1.741 -0.826 -2.078; H -0.574 -1.732 -3.066; H -0.924 -0.039 -3.446; H 1.498 0.518 -3.197; H 2.292 0.102 -1.663; H 1.848 -1.176 -2.816"}}, {"species": "As", "name": "arsenic atom", "formula": "As", "spin": "quartet", "⟨S²⟩_in_ωB97M-V": 3.751, "spins_tried": ["doublet", "quartet"], "electronic_energies_of_other_low_spins_over_this_one_kJ_per_mol": {"broken-symmetry doublet (a mixture of spins, with ⟨S²⟩ = 1.76 in ωB97M-V)": {"ωB97M-V": 64.2, "PBE0-D3(BJ)": 66.3, "r²SCAN-D4": 58.6, "ωB97M(2)": 74.6}}, "in_PBE0-D3(BJ)": {"centre's_intrinsic_spin_population": 3.0, "dipole_moment_D": 0.0, "highest_filled_level_eV": -7.09, "orbital_gap_eV": 4.52, "zero_point_energy_kJ_per_mol": 0.0, "entropy_at_298_K_J_per_mol_K": 174, "atoms_Å": "As 0.000 0.000 0.000"}}, {"species": "NMe2", "name": "dimethylaminyl radical", "formula": "C2H6N", "smiles": "C[N]C", "spin": "doublet", "⟨S²⟩_in_ωB97M-V": 0.754}], "notes_on_the_results": {"doubts": ["In ωB97M-V, As(NMe2) is a mixture of spins (⟨S²⟩ is 0.54, against 0.00 for a pure singlet), and its energy isn't corrected for that.", "The methods disagree on the spin of As(NMe2): the triplet is lower in PBE0-D3(BJ) and r²SCAN-D4. Every value is for the singlet."]}, "run_times": ["search over shapes, conformers and spins, with the learned potential OrbMol-v2, 2 runs (9 to 10 atoms): 11 to 35 s each on 4 vCPUs (AMD EPYC).", "PBE0-D3(BJ) relaxations and vibrations, in the DFT code, 3 runs (1 to 10 atoms): 16 to 235 s each on 4 vCPUs (AMD EPYC).", "single points in four functionals, with PBE0's charges and bond orders, in the DFT code, 5 runs (1 to 10 atoms): 11 to 120 s each on 4 vCPUs (AMD EPYC).", "CCSD(T) in a triple-zeta basis, and MP2 in a quadruple-zeta one, in the DFT code, 2 runs (9 to 10 atoms): 28 to 50 s each on 8 vCPUs (AMD EPYC).", "CCSD(T) in a triple-zeta basis, and MP2 in a quadruple-zeta one, in the DFT code (1 atoms): 6 s on 4 vCPUs (AMD EPYC).", "PBE0-D3(BJ) single points of the two unrelaxed fragments, in the DFT code (1 atoms): 8 s on 4 vCPUs (AMD EPYC)."]}